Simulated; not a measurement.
{"formula": "MgMn2(PO4)2", "space_group": "P1", "property": "orbital make-up of the electronic states", "method": {"name": "r²SCAN+U (U = 1.7 eV on Mn), with Löwdin's projections of the states", "program": "our DFT code", "known_error": "In our tests on eleven compounds of Cr to Ni, VASP's U, which acts on other orbitals than our DFT code's, gave the d states 1 to 9 points more of the valence edge, in one made the lowest empty state another band's, and moved the d states' centre up by up to 0.4 eV and the anion's p down by up to 0.6 in the five where those were compared, while another choice of orbitals often changes a share by 10 to 60% of itself."}, "notes": ["Our DFT code projects the states on free atoms' orbitals, made orthogonal by Löwdin's method, and our own script averages over energy, so counts and shares are approximate.", "A shell's centre is the mean energy of the middle 80% of its filled states, over all its element's atoms, and its marks are the means around their 10% and 90% points. Its count includes its share of the bonds, so a formally empty shell has one too.", "What a shell has below the lowest energy that is counted, as in the 2s bands of N, O and F, is left out, so its count can be short.", "Energies are from the valence-band top, and states are counted down to −12 eV. A shell may have gaps between its marks, so its centre is a mean and needn't be a level. Weight in a distant band can pull a mark far out, and the centre too.", "The U lowers the filled states of the shell that it acts on and raises the empty ones, so these figures depend on its size.", "The shares of the highest filled and the lowest empty state are means over any states that are degenerate with them. Those within 0.3 eV can differ, since a flatter band nearby can outweigh that state.", "The remaining notes are on the crystal's structure and ground state.", "In our tests on oxides of divalent Mn or Ni, the gap in r²SCAN with a U was mostly too narrow, by up to 1.8 eV.", "r²SCAN+U can choose the wrong magnetic order, or give one to a crystal that really has none."], "caution": "Some of these results are doubtful; see the notes after them.", "structure": {"cell": {"a": 5.113, "b": 4.903, "c": 7.689, "alpha": 83.9, "beta": 81.21, "gamma": 59.88}, "sites": [["Mg", "1a", 0, 0, 0], ["Mn", "1a", 0.3492, 0.3892, 0.3458], ["Mn", "1a", 0.6264, 0.6882, 0.657], ["P", "1a", 0.4183, 0.2731, 0.9305], ["P", "1a", 1.0076, 1.0091, 0.436], ["O", "1a", 0.1227, 0.8998, 0.2447], ["O", "1a", 0.1146, 0.5754, 0.9393], ["O", "1a", 0.2449, 0.7429, 0.5455], ["O", "1a", 0.3721, 0.011, 0.8695], ["O", "1a", 0.5464, 0.174, 0.1119], ["O", "1a", 0.6935, 0.032, 0.4899], ["O", "1a", 0.6863, 0.2899, 0.8147], ["O", "1a", 0.9773, 0.3335, 0.4557]], "relaxed_in": "r²SCAN+U (U = 1.7 eV on Mn)", "starting_structure": "a calculated one from the Materials Project"}, "values": {"filled_shells": {"Mn 3d": {"electrons_per_atom": 5.2, "centre_eV": -2.21, "lower_mark_eV": -4.8, "upper_mark_eV": -0.4}, "P 3p": {"electrons_per_atom": 1.0, "centre_eV": -6.07, "lower_mark_eV": -6.9, "upper_mark_eV": -3.5}, "O 2p": {"electrons_per_atom": 5.1, "centre_eV": -3.84, "lower_mark_eV": -7.0, "upper_mark_eV": -1.4}}, "shares_within_0.3_eV_of_the_valence_band_top_percent": {"Mn 3d": 54, "O 2p": 41, "P 3p": 1, "the rest": 4}, "shares_within_0.3_eV_of_the_conduction_band_bottom_percent": {"Mn 3d": 5, "O 2p": 3, "the rest": 92}, "shares_of_the_highest_filled_state_percent": {"O 2p": 49, "Mn 3d": 48, "the rest": 3}, "shares_of_the_lowest_empty_state_percent": {"Mn 3d": 2, "O 2p": 1, "the rest": 96}}, "ground_state": {"method": "r²SCAN+U", "program": "our DFT code", "energy_above_hull_meV_per_atom": 36, "magnetic_order": "ferrimagnetic"}, "notes_on_the_results": {"notes": ["The rest of the states lies in shells that aren't named, such as most elements' outer s, or in no orbital, as between the atoms. At the conduction-band bottom it is so large that the named shells are a poor description. Most metals' empty p shells aren't projected on, so their neighbours' counts and shares take in part of that weight.", "The remaining notes are on the crystal's structure and ground state.", "The crystal's relaxation moved far from the starting structure."]}, "run_times": {"this_property": ["Our DFT code, r²SCAN+U single point with density of states (13 atoms, 144 k-points, 1,352-point k-mesh for the density of states, spin-polarised): 2.7 min on 16 vCPUs (AMD EPYC)."]}}